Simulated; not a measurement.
{"formula": "LaRhO3", "space_group": "Cmcm", "property": "band gap under pressure", "method": {"name": "r²SCAN, from cells of slightly less and more volume with the shape and atoms relaxed, at 0 K", "program": "dft", "known_error": "In our tests of r²SCAN on nine mostly stiff crystals without moments, the gap's dE/d ln V was on average 1.0 eV from the measured one and its dE/dP 7 meV per GPa, though a soft crystal's error per GPa can be many times that."}, "caution": "Some of these results are doubtful; see the notes after them.", "structure": {"cell": {"a": 3.313, "b": 9.733, "c": 7.65}, "sites": [["La", "4c", 0, 0.2475, 0.25], ["Rh", "4a", 0, 0, 0], ["O", "4c", 0, 0.9242, 0.25], ["O", "8f", 0, 0.3716, 0.5467]], "relaxed_in": "r²SCAN", "starting_structure": "a calculated one from the Alexandria database"}, "values": {"gap_slope_with_pressure_meV_per_GPa": 4.2, "gap_slope_with_log_volume_eV": -0.81, "least_direct_gap_slope_with_log_volume_eV": -0.84, "hydrostatic_bulk_modulus_GPa": 191}, "ground_state": {"method": "r²SCAN", "program": "dft", "energy_above_hull_meV_per_atom": 65, "band_gap_eV": 0.9, "magnetic_order": "none"}, "notes_on_the_results": {"notes": ["With 2% less and more volume (steps of 0.02 in ln V), and the shape and atoms relaxed, the pressure changes by +3.99 and −3.65 GPa, which is a bulk modulus of 191 GPa. Each 1% of volume changes a by 0.29%, b by 0.50% and c by 0.20%.", "The r²SCAN gap changes by +17 meV when squeezed and by −16 meV when stretched, so dE/d ln V is −0.81 eV and dE/dP is 4.2 meV per GPa.", "The least direct gap changes by +17 meV when squeezed and by −16 meV when stretched, so its dE/d ln V is −0.84 eV and its dE/dP is 4.4 meV per GPa.", "A slope of under 1 eV in the volume is within the method's error, so even its sign is unsure.", "The remaining notes are on the crystal's structure and ground state.", "The crystal lies 65 meV per atom above another structure of this formula, a measured one (COD 4511446) in space group Pnma.", "In our tests on compounds of Rh, Ir, Pd, Pt or Au with oxygen or a halogen, so narrow a gap in r²SCAN was typically 45 to 65% narrower than HSE06's, which may itself be too wide."]}, "run_times": {"this_property": ["r²SCAN relaxation in a fixed cell, 6 runs (10 atoms, 288 k-points): from 7 s (1 step) to 15 s (4 steps) on 16 vCPUs, summing to 65 s.", "r²SCAN single point with band energies, 3 runs (10 atoms): from 13 s (160 k-points, bands at 53 k-points) to 15 s (192 k-points, bands at 67 k-points) on 4 vCPUs (Intel Xeon), summing to 43 s.", "Together these used 20 vCPU-minutes."]}}